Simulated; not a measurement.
{"formula": "Li3Bi2ScS6", "space_group": "C2/m", "property": "spin–orbit splittings at the band edges", "method": {"name": "r²SCAN with spin–orbit coupling", "program": "dft", "known_error": "In our tests on 11 semiconductors with no atom heavier than tellurium, r²SCAN's split-off energies were typically 5% under the measured ones (in Carrier and Wei, arXiv:cond-mat/0403409), while its gaps are usually too narrow, and its spin splittings have had only one test against measurement (Sakano et al., arXiv:1205.3005)."}, "notes": ["The bands, and so the gap, were made self-consistent with spin–orbit coupling, with no atom moved.", "The crystal has an inversion, which with time reversal keeps every level twofold, so no band's spins are split.", "Coordinates of k are in the reciprocal axes of the conventional cell.", "The remaining notes are on the crystal's structure and ground state.", "Without spin–orbit coupling, the gap in r²SCAN of a compound of Pb, Bi or Po can be far wider than the real one, as it is in PbTe and Bi₂Te₃.", "With spin–orbit coupling a gap in r²SCAN is usually too narrow, so it needn't be nearer the real one than the gap without."], "structure": {"cell": {"a": 6.746, "b": 11.701, "c": 6.603, "beta": 109.94}, "sites": [["Li", "2a", 0, 0, 0], ["Li", "4g", 0, 0.334, 0], ["Bi", "4h", 0, 0.1666, 0.5], ["Sc", "2d", 0, 0.5, 0.5], ["S", "4i", 0.2702, 0, 0.7489], ["S", "8j", 0.2409, 0.3437, 0.7528]], "relaxed_in": "r²SCAN", "starting_structure": "a calculated one from the Alexandria database"}, "values": {"r²SCAN_gap_without_the_coupling_eV": 2.1, "r²SCAN_gap_with_the_coupling_eV": 1.53, "valence_top_at": "zone-boundary point k = (0, 1, 0)", "conduction_bottom_at": "Γ", "valence_spin_splitting_meV": 0, "valence_spin_splitting_coefficient_α_eV_Å": 0, "conduction_spin_splitting_meV": 0, "conduction_spin_splitting_coefficient_α_eV_Å": 0}, "ground_state": {"method": "r²SCAN", "program": "dft", "energy_above_hull_meV_per_atom": 15, "magnetic_order": "none"}, "notes_on_the_results": {"notes": ["Without the coupling, the conduction edge at Γ has three levels within 670 meV. With it, the second pair of levels there lies 906 meV higher than the first, and the third 1.17 eV higher. The closest fit to one threefold level has a split-off energy of 847 meV. That doesn't count as a value, since levels so far apart may be unrelated, and fit by chance.", "Without the coupling, the valence edge isn't a threefold level that lies clear of the other bands, so it gets no split-off energy."]}, "run_times": {"this_property": ["r²SCAN+SOC single point with band energies (12 atoms, 36 k-points, with a search for the band edges over many further k-points): 12 s on 16 vCPUs (Intel Xeon)."]}}